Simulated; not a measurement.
{"formula": "CrSe2", "space_group": "P-3m1", "property": "Bader charges", "method": {"name": "r²SCAN+rVV10, with Bader's analysis of the density", "program": "our DFT code", "known_error": "In our tests on over 100 crystals, our DFT code's and VASP's mean charges of an element differed by 0.01 e in the median, and by about 0.3 e at most, in perchlorates, where our DFT code's match a calculation with all the electrons."}, "notes": ["A Bader charge is not an oxidation state: in a salt it's usually smaller, and in an alloy it also counts how the atoms share the space.", "Our own script averages the atoms' charges, and gives any maximum of the density on a bond between two like atoms of a non-metal or metalloid to those atoms.", "Electrons between the atoms, as in an electride, count as an atom's unless the density has a maximum there.", "The remaining notes are on the crystal's structure and ground state.", "Without a U, r²SCAN+rVV10 can turn an insulating sulfide or selenide with moments into a metal, as r²SCAN did GaV₄S₈ in our tests, though most such metals had no gap in HSE06 either.", "r²SCAN+rVV10 can give a metal moments that are too large, or that the real one lacks, and can choose the wrong order.", "r²SCAN's large moments on Cr made several metals' volumes over 5% too large in our tests."], "caution": "The crystal's structure or ground state is in some doubt; see the notes after the results.", "values": {"mean_charges_e": {"Cr": 1.2, "Se": -0.6}, "mean_basin_volumes_Å3": {"Cr": 10.1, "Se": 25.3}}, "structure": {"cell": {"a": 3.515, "c": 5.678}, "sites": [["Cr", "1a", 0, 0, 0], ["Se", "2d", "1/3", "2/3", 0.2527]], "relaxed_in": "r²SCAN+rVV10", "starting_structure": "a calculated one from the Open Quantum Materials Database"}, "ground_state": {"method": "r²SCAN+rVV10", "program": "our DFT code", "energy_above_hull_meV_per_atom": 43, "magnetic_order": "ferromagnetic"}, "notes_on_the_results": {"notes": ["The remaining notes are on the crystal's structure and ground state.", "The crystal's relaxation moved far from the starting structure.", "The crystal's relaxation began in space group C2/m with 3 atoms in the primitive cell, and ended within 0.03 Å of the higher symmetry of space group P-3m1."]}, "run_times": {"this_property": ["Our DFT code, r²SCAN+rVV10 single point with Bader charges (3 atoms, 3,840 k-points, spin-polarised): 52 s on 16 vCPUs (Intel Xeon)."]}}